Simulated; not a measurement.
{"formula": "WSe2", "space_group": "P6_3/mmc", "property": "relaxed structure and ground state", "method": {"name": "rev-vdW-DF2", "program": "VASP 6.6.1", "in_general": "The crystal is relaxed with density functional theory in VASP, a plane-wave PAW code, using rev-vdW-DF2, a nonlocal van der Waals functional, with spin. DFT starts from a learned potential's guess (PET-MAD or PET-OMat) where that lies near the starting structure, and from the starting structure too where the guess goes far. A few collinear magnetic orders are tried wherever a moment survives, and the relaxation keeps the starting symmetry unless such an order lowers it. All this is at 0 K, for perfectly ordered crystals, without zero-point energy, spin–orbit coupling or a Hubbard U. VASP gives the energies, forces and stresses, and our own optimiser moves the atoms and the cell, with the stress corrected for the finite cutoff."}, "structure": {"cell": {"a": 3.301, "c": 13.098}, "sites": [["W", "2c", "1/3", "2/3", 0.25], ["Se", "4f", "1/3", "2/3", 0.6213]], "relaxed_in": "rev-vdW-DF2", "starting_structure": "a measured one from the Crystallography Open Database", "before_relaxation": {"space_group": "P6_3/mmc", "cell": {"a": 3.282, "c": 12.96}, "sites": [["W", "2c", "1/3", "2/3", 0.25], ["Se", "4f", "1/3", "2/3", 0.6211]]}}, "values": {"volume_Å3_per_atom": 20.61, "density_g_per_cm3": 9.18, "formation_energy_eV_per_atom": -0.551, "band_gap_eV": 0.94, "least_direct_gap_eV": 1.51, "magnetic_order": "none"}, "measured": ["Measured at an unlisted temperature: a = 3.282 Å and c = 12.960 Å (Schutte et al., Journal of Solid State Chemistry, 1987; COD 9012193). The relaxed volume is 2.2% larger. In the measured cell, the relaxed fractional coordinates put every atom within 0.01 Å of its measured place."], "notes_on_the_results": {"notes": ["Relaxed WSe₂: space group P6_3/mmc, 6 atoms in the primitive cell, 20.61 Å³ per atom, 9.18 g/cm³", "Neighbours: W has 6 Se at 2.54 Å and 6 W at 3.30 Å [WSe₆ trigonal prism]. Se has 3 W at 2.54 Å.", "The strongest bonds, judged by their lengths, form layers, and the shortest contact between those is Se–Se at 3.71 Å.", "Formation energy: −0.551 eV per atom, from bcc W (space group Im-3m) and trigonal Se (space group P3_121).", "Magnetism: no moments survive from a start with parallel spins.", "Band gap (rev-vdW-DF2): 0.94 eV, indirect, from Γ to a point near k = (0.18, 0.18, 0). The least direct gap is 1.51 eV, at K. Here k is in the reciprocal axes of the conventional cell."]}, "run_times": {"this_calculation": ["VASP, rev-vdW-DF2 single point (6 atoms, 72 k-points, spin-polarised, light settings): 27 s on 16 vCPUs (AMD EPYC).", "The learned potential PET-OMat, finite-difference Hessian to precondition DFT's relaxation, 3 runs (6 atoms): 8 to 10 s each on 4 vCPUs (AMD EPYC), summing to 26 s.", "VASP, rev-vdW-DF2 relaxation, 3 runs (6 atoms): from 48 s (98 k-points, 3 steps) to 2.5 min (72 k-points, 6 steps) on 16 vCPUs (AMD EPYC), summing to 4.2 min.", "VASP, rev-vdW-DF2 single point with band energies (6 atoms, 98 k-points, bands at 88 k-points): 33 s on 16 vCPUs (AMD EPYC).", "Together these used 85 vCPU-minutes."]}}